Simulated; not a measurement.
{"title": "On bare bixbyite Sc₂O₃(111), TiCl₄ converts the oxide: one Sc atom leaves with Cl ligands, and the rest of the reagent stays", "sort": "conversion", "process": "A model of a step in thermal atomic layer etching. Materials and reagents are varied systematically, so this pair needn't be a known or workable etch.", "surface": "bare bixbyite Sc₂O₃(111). The reacting atom is one of the top Sc atoms, chosen for its low coordination. It starts with 5 O as neighbours.", "notation": "Each energy is that of its equation's right side less the left, so it's negative where energy is released. What isn't in square brackets is a gas.", "series": [{"series": "On oxides, TiCl₄ converts the oxide: a metal atom leaves with Cl ligands, and the rest of the reagent stays", "what_changes": "the surface", "here": "bare bixbyite Sc₂O₃(111)"}, {"series": "On the (111) face of a bixbyite oxide, TiCl₄ converts the oxide: a metal atom leaves with Cl ligands, and the rest of the reagent stays", "what_changes": "the compound", "here": "Sc₂O₃"}, {"series": "On bare bixbyite Sc₂O₃(111), a reagent converts the oxide: one Sc atom leaves with Cl ligands, and the rest of the reagent stays", "what_changes": "the reagent", "here": "TiCl₄"}, {"series": "On bare bixbyite Sc₂O₃(111), MCl₄ converts the oxide: one Sc atom leaves with Cl ligands, and the rest of the reagent stays", "what_changes": "the central atom M", "here": "Ti"}], "method": {"slab": "The slab was cut from the crystal, at r²SCAN+rVV10's lattice, as a stoichiometric and nonpolar one whose ending the learned potential PET-MAD chose. Both its sides were relaxed in r²SCAN+rVV10 before its lowest atoms were held. For this record DFT relaxed all but the 34 held atoms of the slab's 120 (Sc₄₈O₇₂), in a periodic cell of 13.88 by 13.88 Å at 60° (1.67 nm²) that is 27.5 Å high.", "dft": "Plane-wave PAW DFT in our DFT code, with a cutoff of 570 eV (around which the plane waves fade out), the Γ point alone, Gaussian smearing of 0.02 eV and a dipole correction. Each gas is one molecule in a box, at the same cutoff. Structures were converged on r²SCAN+rVV10's own forces, to 0.03 eV/Å unless a doubt says otherwise, by our optimiser, in which a learned potential only chooses the next point. Each energy is then a single point with a search for lower electronic states, magnetic ones included. The values in HSE06-D3(BJ), rev-vdW-DF2, RPBE and ωB97M-V are such single points on r²SCAN+rVV10's structures, and not those methods' own minima or saddles. RPBE has no dispersion term, so can put a state that dispersion binds, as it does a large adsorbed molecule, far too high. VASP 6.6.1 repeated r²SCAN+rVV10's single points, with its own PAW datasets and a cutoff of 600 eV.", "search": "Each changed surface was searched with the potential PET-MAD-S 1.6, learned from r²SCAN without spin, with D3(BJ) added, in 432 relaxations from random starts, short hot dynamics, ligands placed anew and hops of anions. Only forms in which every ligand is whole and bonded to some metal atom or the new centre, and no other metal atom has moved by over 1.6 Å, were counted. Those counts include a deeper search, from new starts and with more moves of anions, for the surface with 1 Ti in place of its Sc atom, and 1 Cl adsorbed. Molecules' shapes and spins were searched with the learned potential OrbMol-v2. DFT relaxed the lowest one or few of each, and its own lowest is given. A lower form may exist."}, "known_errors": ["This sort of step hasn't been checked against measurements on surfaces.", "A search with twice the effort and another seed led DFT to a form of one of the changed surfaces over 0.1 eV lower in 11 of 46 repeated cases (by up to 1.33 eV). Those repeats were made without any deeper search. On halides, slabs with 1.5 to 2.1 times the atoms changed 12 cases' energies by 0.076 eV on average (2.1% of their mean size), and by at most 0.22. VASP, on the same structures and where it found the same total moments, changed 26 cases' energies by 0.035 eV on average (1.3% of their mean size), and by at most 0.18. A finer k-mesh changed 24 cases' energies by 0.007 eV on average (0.2% of their mean size), and by at most 0.08.", "With two or more ligands on the atom, one search alone can miss a far lower form. ", "Molecules and crystals passed our check of the changes between like cases, against measured or tabulated enthalpies, which include the vibrations that these energies lack. r²SCAN+rVV10's mean errors, with their shares of the enthalpies' mean size, were 0.17 eV (5%) for 19 sublimations of halides, 0.10 eV (9%) for 13 gaseous dimers and adducts, 0.31 eV (33%) for 9 gas reactions that each exchange two to four F for Cl (half of it from InF₃ alone) and 0.33 eV (35%) for 4 reactions that form gaseous acetylacetonates. In the first two groups its values mostly lie above the enthalpies. On r²SCAN+rVV10's structures the four shares were 4, 8, 50 and 52% in HSE06-D3(BJ); 11, 10, 39 and 46% in rev-vdW-DF2; 43, 42, 41 and 53% in RPBE; 4, 5, 35 and 24% in ωB97M-V.", "Energies are electronic ones, extrapolated to no smearing, with no zero-point, thermal or entropy terms and no spin–orbit coupling. They hold for this slab and coverage, and the slab's size wasn't varied for this case.", "These are differences between minima. No barrier was calculated, nor any decomposition of the ligands, and each gas is the one written molecule, though some would condense or form larger ones.", "A conversion counts from the free reagent and the bare surface, so it includes the binding of all that stays. The merely adsorbed reagent may lie far lower, so a negative value doesn't show that the oxide is etched."], "values": [{"quantity": "energy of the conversion", "definition": "[the starting surface] + TiCl₄ → [the surface with 1 Ti in place of its Sc atom, and 1 Cl adsorbed] + ScCl₃", "eV": {"r²SCAN+rVV10": -0.91, "HSE06-D3(BJ)": -1.02, "rev-vdW-DF2": -0.7, "RPBE": -0.62, "ωB97M-V": -1.12, "r²SCAN+rVV10 in VASP": -0.91}, "agreement": "The 4 methods with dispersion agree on the sign, and span 0.42 eV, or 46% of r²SCAN+rVV10's value. RPBE, without dispersion, has the same sign as r²SCAN+rVV10."}], "states": {"about": "All of these are r²SCAN+rVV10's, unless a key names another method. An atom's number is its place in the cell, and a bonded neighbour is any atom within about 1.3 times the sum of the covalent radii. A slab's gap and edges are those of the whole thin slab at its k-points, surface states and underside included, so they aren't the material's own. Where a molecule has no bound empty level, its LUMO is a state of its box. The dipole is the whole cell's, and is positive where its positive end is on top. Numbers differ from state to state. Positions are those of the reacting atom, its ligands and their bonded neighbours, or of the atoms around a vacancy, with the vacuum along +z.", "each": [{"state": "the starting surface", "formula": "Sc₄₈O₇₂", "bonded_neighbours_Å": {"Sc23": "O100 2.03, O74 2.04, O104 2.08, O101 2.09, O83 2.23"}, "bonds_that_tie_it_to_the_surface_Å": {"Sc23": [2.03, 2.04, 2.08, 2.09, 2.23]}, "bader_charges_e": {"Sc23": 2.08}, "gap_eV": {"r²SCAN+rVV10": 4.13, "HSE06-D3(BJ)": 5.11}, "band_edges_from_the_vacuum_eV": {"r²SCAN+rVV10": {"highest_filled": -6.4, "lowest_empty": -2.27}, "HSE06-D3(BJ)": {"highest_filled": -7.08, "lowest_empty": -1.97}}, "dipole_e_Å": 0.0, "positions_Å": "Sc23 18.87 11.12 12.78; O74 19.23 11.01 10.78; O83 17.01 12.08 12.01; O100 17.41 9.79 13.26; O101 19.23 13.15 13.15; O104 20.63 10.08 13.15"}, {"state": "TiCl₄", "formula": "TiCl₄", "bonded_neighbours_Å": {"Ti1": "Cl3 2.17, Cl4 2.17, Cl5 2.17, Cl2 2.17"}, "bader_charges_e": {"Ti1": 2.03, "Cl5": -0.51}}, {"state": "the surface with 1 Ti in place of its Sc atom, and 1 Cl adsorbed", "formula": "Sc₄₇TiO₇₂Cl", "other_starts_relaxed_by_dft_lie_higher_by_eV": [0.08, 0.11, 0.25], "bonded_neighbours_Å": {"Ti120": "O99 1.86, O73 1.89, O100 1.90, O103 1.92, O82 2.16"}, "bonds_that_tie_it_to_the_surface_Å": {"Ti120": [1.86, 1.89, 1.9, 1.92, 2.16]}, "ligands'_bonds_to_metal_atoms_Å": ["Cl: Cl121–Sc22 2.72, Cl121–Sc26 2.69, Cl121–Sc47 2.95"], "bader_charges_e": {"Ti120": 2.29, "Cl121": -0.78}, "gap_eV": {"r²SCAN+rVV10": 3.84, "HSE06-D3(BJ)": 5.08}, "band_edges_from_the_vacuum_eV": {"r²SCAN+rVV10": {"highest_filled": -6.73, "lowest_empty": -2.89}, "HSE06-D3(BJ)": {"highest_filled": -7.41, "lowest_empty": -2.33}}, "dipole_e_Å": -0.3, "positions_Å": "Sc22 15.61 10.74 12.80; Sc26 17.30 13.98 12.63; Sc47 13.63 13.78 12.40; O73 19.24 11.01 10.79; O82 17.06 12.00 11.89; O99 17.60 9.89 13.20; O100 19.20 12.93 13.11; O103 20.50 10.17 13.05; Ti120 18.87 11.12 12.64; Cl121 15.60 12.92 14.42"}, {"state": "ScCl₃", "formula": "ScCl₃", "bonded_neighbours_Å": {"Sc1": "Cl3 2.27, Cl4 2.28, Cl2 2.28"}, "bader_charges_e": {"Sc1": 1.98, "Cl2": -0.66, "Cl3": -0.66, "Cl4": -0.66}, "homo_lumo_gap_eV": {"r²SCAN+rVV10": 4.29, "HSE06-D3(BJ)": 5.26}, "positions_Å": "Sc1 7.65 8.09 7.70; Cl2 9.84 8.27 7.10; Cl3 6.17 7.08 6.30; Cl4 6.94 8.92 9.69"}]}, "run_times": ["r²SCAN+rVV10 relaxation in our DFT code, with the learned potential PET-MAD choosing the steps, 5 runs (120 to 121 atoms): 40 to 61 s each on 16 vCPUs (AMD EPYC).", "r²SCAN+rVV10 single point in our DFT code, with a search for lower electronic states, 5 runs (120 to 121 atoms): 96 to 126 s each on 16 vCPUs (AMD EPYC).", "search for low forms with the learned potential PET-MAD and D3(BJ), 4 runs (121 to 122 atoms): 1,515 to 4,020 s each on 16 vCPUs (AMD EPYC).", "search for low forms with the learned potential PET-MAD and D3(BJ) (120 atoms): 2,030 s on 32 vCPUs (Intel Xeon).", "rev-vdW-DF2 single point in our DFT code, with a search for lower electronic states, 2 runs (120 to 121 atoms): 44 to 58 s each on 16 vCPUs (AMD EPYC).", "RPBE single point in our DFT code, with a search for lower electronic states, 2 runs (120 to 121 atoms): 34 to 40 s each on 16 vCPUs (AMD EPYC).", "HSE06-D3(BJ) single point in our DFT code, with a search for lower electronic states, 2 runs (120 to 121 atoms): 22 to 24 s each on one H200.", "ωB97M-V single point in our DFT code, with a search for lower electronic states, 2 runs (120 to 121 atoms): 44 to 50 s each on one H200.", "search for a molecule's low forms with the learned potential OrbMol-v2, 2 runs (4 to 5 atoms): 16 s each on 8 vCPUs (AMD EPYC).", "r²SCAN+rVV10 relaxation of a molecule in our DFT code, with the learned potential OrbMol-v2 choosing the steps, 2 runs (4 to 5 atoms): 13 to 15 s each on 16 vCPUs (AMD EPYC).", "r²SCAN+rVV10 single point of a molecule in our DFT code, with a search for lower electronic states, 2 runs (4 to 5 atoms): 41 to 44 s each on 8 vCPUs (AMD EPYC).", "rev-vdW-DF2 single point of a molecule in our DFT code, with a search for lower electronic states, 2 runs (4 to 5 atoms): 23 to 27 s each on 8 vCPUs (AMD EPYC).", "RPBE single point of a molecule in our DFT code, with a search for lower electronic states, 2 runs (4 to 5 atoms): 10 to 11 s each on 8 vCPUs (AMD EPYC).", "HSE06-D3(BJ) single point of a molecule in our DFT code, with a search for lower electronic states (5 atoms): 10 s on one H100.", "ωB97M-V single point of a molecule in our DFT code, with a search for lower electronic states (5 atoms): 16 s on one H200.", "HSE06-D3(BJ) single point of a molecule in our DFT code, with a search for lower electronic states (4 atoms): 28 s on 8 vCPUs (AMD EPYC).", "ωB97M-V single point of a molecule in our DFT code, with a search for lower electronic states (4 atoms): 59 s on 8 vCPUs (AMD EPYC)."]}